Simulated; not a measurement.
{"formula": "Ca4PdAg3", "space_group": "P4/mmm", "property": "Bader charges", "method": {"name": "r²SCAN, with Bader's analysis of the density", "program": "our DFT code", "known_error": "In our tests on over 100 crystals, our DFT code's and VASP's mean charges of an element differed by 0.01 e in the median, and by about 0.3 e at most, in perchlorates, where our DFT code's match a calculation with all the electrons."}, "notes": ["Sites are numbered by element in the order of the structure's list, and are given only where an element's atoms differ by 0.05 e or more.", "A Bader charge is not an oxidation state: in a salt it's usually smaller, and in an alloy it also counts how the atoms share the space.", "Our own script averages the atoms' charges, and gives any maximum of the density on a bond between two like atoms of a non-metal or metalloid to those atoms.", "Electrons between the atoms, as in an electride, count as an atom's unless the density has a maximum there."], "structure": {"cell": {"a": 3.639, "c": 14.572}, "sites": [["Ca", "2g", 0, 0, 0.1151], ["Ca", "2g", 0, 0, 0.3718], ["Pd", "1c", 0.5, 0.5, 0], ["Ag", "1d", 0.5, 0.5, 0.5], ["Ag", "2h", 0.5, 0.5, 0.243]], "relaxed_in": "r²SCAN", "starting_structure": "a calculated one from the Alexandria database"}, "values": {"mean_charges_e": {"Ca": 1.34, "Pd": -1.5, "Ag": -1.28}, "charges_of_unlike_sites_e": {"Ag1": -1.33, "Ag2": -1.26}, "mean_basin_volumes_Å3": {"Ca": 14.7, "Pd": 32.1, "Ag": 34.0}}, "ground_state": {"method": "r²SCAN", "program": "our DFT code", "energy_above_hull_meV_per_atom": 28, "magnetic_order": "none"}, "notes_on_the_results": {"notes": ["The remaining notes are on the crystal's structure and ground state.", "Another structure of this formula, one from Alexandria in space group Pmm2, lies 24 meV per atom below the crystal."]}, "run_times": {"this_property": ["Our DFT code, r²SCAN single point with Bader charges (8 atoms, 484 k-points): 40 s on 4 vCPUs (Intel Xeon)."]}}